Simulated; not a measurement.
{"formula": "BeAl2O4", "space_group": "Pnma", "property": "the gap in a hybrid whose exact exchange follows the crystal's screening at every distance", "method": {"name": "a range-separated dielectric-dependent hybrid, starting from the crystal as relaxed in r²SCAN", "program": "dft", "run_in": "DD-RSH-CAM", "in_general": "DD-RSH-CAM (Chen et al., 2018, Phys. Rev. Materials 2, 073803) has full exact exchange at short range, and at long range a share 1/ε∞, by r²SCAN. Elements beyond Ni bring spin–orbit coupling, except beside some lanthanides. Zero-point motion is omitted. On 37 semiconductors without O or Cu, at measured cells, its mean error was 0.16 eV, and plain HSE06's 0.22. Many oxides' gaps are 0.5 to 1 eV too wide. The DFT code gives the permittivity, the screening and the levels. Our own scripts fit the range, and find the band edges, taking levels between the k-mesh's points from a like hybrid of shorter range.", "caveats": ["DD-RSH-CAM tends to overestimate gaps over 10 eV. In our tests four that it put at 13.7 to 23.7 eV were 0.6 to 2.1 eV too wide, with zero-point motion allowed for."]}, "notes": ["The DFT code calculated the crystal as relaxed in r²SCAN, with no atom moved, and made its orbitals self-consistent in the dielectric-dependent hybrid DD-RSH-CAM. Here its share of exact exchange falls from 100% at short range to 33.5% at long range, and the rest is PBE's. The share is half way down when two electrons are 0.32 Å apart.", "DD-RSH-CAM tends to overestimate gaps over 10 eV. In our tests four that it put at 13.7 to 23.7 eV were 0.6 to 2.1 eV too wide, with zero-point motion allowed for."], "structure": {"cell": {"a": 9.403, "b": 5.473, "c": 4.422}, "sites": [["Be", "4c", 0.0925, 0.25, 0.4328], ["Al", "4a", 0, 0, 0], ["Al", "4c", 0.2726, 0.25, 0.9949], ["O", "4c", 0.0903, 0.25, 0.7868], ["O", "4c", 0.4333, 0.25, 0.241], ["O", "8d", 0.1632, 0.0157, 0.2568]], "relaxed_in": "r²SCAN", "starting_structure": "a measured one from the Crystallography Open Database"}, "values": {"band_gap_by_DD-RSH-CAM_in_eV": 10.41, "excess_of_the_least_direct_gap_over_the_band_gap_by_DD-RSH-CAM_in_eV": 0, "electronic_permittivity_by_r²SCAN": 2.99, "inverse_range_of_the_screening_in_Å⁻¹": 1.5}, "notes_on_the_results": {"notes": ["The share at long range is the inverse of the electronic permittivity, which by perturbation theory in r²SCAN is 2.99, the mean of the principal values 2.98, 2.98 and 3.00.", "The inverse range, μ = 1.50 Å⁻¹, is fitted to the screening, as calculated at 948 wavevectors in the random-phase approximation on r²SCAN's bands.", "Band gap in DD-RSH-CAM, without spin–orbit coupling: 10.41 eV, direct, at Γ."]}, "run_times": {"this_calculation": ["r²SCAN DFPT permittivity and Born charges with their ground state (28 atoms, 48 k-points): 3.1 min on 16 vCPUs (Intel Xeon).", "RPA@r²SCAN dielectric matrix at one q-point with its ground state (28 atoms, 4 k-points, 949 empty bands, 150 eV screening cutoff): 36 s on 16 vCPUs (Intel Xeon).", "DD-RSH-CAM single point (28 atoms, 30 k-points): 28 s on 16 vCPUs (Intel Xeon).", "DD-RSH-CAM's screened stand-in single point with band energies (28 atoms, 30 k-points, bands at 4 k-points): 69 s on 16 vCPUs (Intel Xeon).", "Together these used 85 vCPU-minutes."]}}